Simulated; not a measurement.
{"formula": "Tl9NpTe6", "space_group": "I4/m", "property": "magnetic ground state among collinear orders", "method": {"name": "r²SCAN+rVV10", "program": "dft", "known_error": "On compounds of Ce, Yb and the actinides in our tests, it told rightly whether a magnet has a net moment or is an antiferromagnet in 29 of 41, and gave moments to 30 of 43 that have no magnetic order."}, "notes": ["The moments are spins alone, and a site's is that within a sphere whose radius is about 0.4 of its atom's shortest bond.", "The values with spin–orbit coupling rest on a further run, with no atom moved and the spins started along c. All the others leave it out. A small change in an actinide's spin doesn't show that the coupling matters little.", "A partly filled 5f shell has several states in r²SCAN, and a calculation can end in one that is up to 0.1 eV per atom above the lowest, with another gap and another ranking of the magnetic orders.", "The moments on neptunium are the spins alone, without the orbital moment, which opposes the spin and is usually as large or larger. The real moments on neptunium, and their order, may be quite different, or they may vanish.", "The ground state's two gaps alone don't show whether spin–orbit coupling has inverted the bands.", "With moments on an open 5f shell, the gap in r²SCAN+rVV10 was typically one to two thirds of HSE06's in our tests, both without spin–orbit coupling, which may narrow them.", "With spin–orbit coupling a gap in r²SCAN+rVV10 is usually too narrow, unless the bands are inverted, so it needn't be nearer the real one than the gap without."], "caution": "Some of these results are doubtful; see the notes after them.", "values": {"magnetic_order": "ferromagnetic", "kind_of_order_is_decided_in_this_method": false, "net_moment_μB_per_formula_unit": 4.0, "magnetisation_T": 0.089, "site_moments_μB": {"Np": 3.85}, "with_spin_orbit": {"sizes_of_spin_moments_μB": {"Np": 3.7}, "net_spin_moment_μB_per_formula_unit": 3.87}, "without_it_on_the_same_k_points": {"sizes_of_spin_moments_μB": {"Np": 3.85}, "net_spin_moment_μB_per_formula_unit": 4.0}, "list_of_orders_from_another_structure_or_filling": [{"order": "spins opposed in half of the Np–Np pairs at 8.89 Å and half at 9.11 Å", "energy_meV_per_magnetic_atom": -470}, {"order": "spins opposed in all of the Np–Np pairs at 8.89 Å and half at 9.11 Å", "energy_meV_per_magnetic_atom": -466}, {"order": "parallel spins", "energy_meV_per_magnetic_atom": 0}, {"order": "spins opposed in none of the Np–Np pairs at 8.89 Å and all at 9.11 Å", "energy_meV_per_magnetic_atom": 310}]}, "structure": {"cell": {"a": 8.907, "c": 13.195}, "sites": [["Tl", "2a", 0, 0, 0], ["Tl", "16i", 0.1564, 0.3625, 0.3398], ["Np", "2b", 0, 0, 0.5], ["Te", "4e", 0, 0, 0.2611], ["Te", "8h", 0.1732, 0.3484, 0]], "relaxed_in": "r²SCAN+rVV10", "starting_structure": "a guess, made by putting other elements into another crystal's structure, and relaxing or resizing it with learned potentials"}, "ground_state": {"method": "r²SCAN+rVV10", "program": "dft", "energy_above_hull_meV_per_atom": 0}, "notes_on_the_results": {"notes": ["By their coarse meshes of k-points, the list's energies can be several meV off.", "The magnetic order is undecided, since the lowest states are too close to rank with confidence. One of them has opposed spins and no net moment, and the values are for another.", "This is the lowest state found from four collinear starts. The list's distances and energies, per Np, are from rougher runs with fewer k-points, on the structure to which parallel spins first relaxed. With the two compared states relaxed and with the full k-points, the best other state lies 0.1 meV per Np higher. In the list, the states at 0 and +310 are metals.", "Parallel spins gain 478 meV per Np by a distortion that changes the crystal's symmetry, to which an opposed order led, and the comparison allows for that. Much of that gain may come from another filling of the f orbitals, and not from the atoms' moves.", "A distortion to a lower symmetry shifts atoms by up to 0.02 Å, which is averaged out in the structure that is given.", "The list is from before parallel spins gained 478 meV per Np, so its differences hold much of that gain, and aren't couplings of the spins."]}}